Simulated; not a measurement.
{"formula": "Pb4ZrTi3O12", "space_group": "I4mm", "property": "core-level binding energy in X-ray photoemission", "of": {"line": "Ti 2p3/2"}, "method": {"name": "HSE06 without the valence electrons' spin–orbit coupling, with a core electron taken out of one atom in a supercell of 80 atoms, and the valence electrons relaxed (ΔSCF)", "program": "dft", "known_error": "In our tests without moments, this calculation in HSE06 missed 25 measured lines of B to Ti by 0.45 eV on average, mostly on the low side."}, "notes": ["The hole leaves the supercell charged. The DFT code adds 0.34 eV for its periodic images, with the electrons' permittivity of 5.7 to 6.0 that it gives in r²SCAN.", "Counted from the valence band's top, an energy tells as much of that top as of the atom's charge, and a spectrum that is counted from the Fermi level would lie higher.", "The sites of Ti are numbered as the structure lists them, and a value without a site is the mean over its atoms.", "The energies are the calculation's own, with no measured line to set their scale. In the supercell, the DFT code's search for a lower state of the electrons was off. Satellites, vibrations and surfaces are left out.", "The remaining notes are on the crystal's structure and ground state.", "The gap in r²SCAN is typically 20 to 30% too narrow, by our tests."], "values": {"binding_energy_from_the_valence_band_top_eV": 455.83, "binding_energy_from_the_valence_band_top_by_site_eV": {"Ti1": 455.97, "Ti2": 455.77}, "counted_from": "the valence band's top"}, "structure": {"cell": {"a": 7.869, "c": 8.669}, "sites": [["Pb", "8c", 0.241, 0.241, 0], ["Zr", "2a", 0, 0, 0.2853], ["Ti", "2a", 0, 0, 0.7703], ["Ti", "4b", 0, 0.5, 0.2744], ["O", "2a", 0, 0, 0.0594], ["O", "2a", 0, 0, 0.5675], ["O", "4b", 0, 0.5, 0.0734], ["O", "8d", 0.2482, 0, 0.8185], ["O", "8d", 0.2601, 0, 0.3261]], "relaxed_in": "r²SCAN", "starting_structure": "an ordered model of a disordered alloy, made by putting other elements into a structure from the Materials Project or the Crystallography Open Database and relaxing it with the learned potential PET-OMat"}, "ground_state": {"method": "r²SCAN", "program": "dft", "energy_above_hull_meV_per_atom": 17, "magnetic_order": "none"}, "notes_on_the_results": {"notes": ["The same calculation in plain r²SCAN gives a mean of 458.39 eV. Part of that difference is the core's own, and alike in all of the element's crystals."]}, "run_times": {"this_property": ["HSE06 single point (20 atoms, 36 k-points): 37 s on 16 vCPUs (AMD EPYC).", "r²SCAN DFPT permittivity and Born charges with their ground state (20 atoms, 4×4×4 k-mesh, further k-points of its own for the field's response): 15 s on 16 vCPUs (AMD EPYC).", "pydefect, image-charge correction: 1 s on 4 vCPUs (Intel Xeon).", "HSE06 ΔSCF core-level binding energy from a ground state and a spin-polarised core-hole run, 2 runs (80 atoms, 9 k-points): 24 to 42 min each on 32 vCPUs (AMD EPYC).", "r²SCAN single point (20 atoms, 36 k-points): 14 s on 4 vCPUs (AMD EPYC).", "r²SCAN ΔSCF core-level binding energy from a ground state and a spin-polarised core-hole run, 2 runs (80 atoms, 9 k-points): 1.9 to 2.5 min each on 16 vCPUs (AMD EPYC).", "Together these used 37 vCPU-hours."]}}